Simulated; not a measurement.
{"formula": "Ta2WO6", "space_group": "P4_2/mnm", "property": "refractive index and optical absorption", "method": {"name": "r²SCAN+U by independent particles, moved to HSE06's gap, without excitons, local fields, phonons or spin–orbit coupling", "program": "dft", "known_error": "We have no test on magnets, and in our tests on 54 other crystals with direct gaps over 1.2 eV, it missed the refractive index measured below the gap by 3% on average."}, "notes": ["In a magnet one shift for all transitions is crude, and those within an ion's own shell, which colour many such crystals, are missing. If p, d or f levels of W form a band edge, spin–orbit coupling mixes them, which can brighten a weak or forbidden transition, though not one that parity forbids, and can shrink the spread between polarisations.", "Spin–orbit coupling, which is left out, may change the gap and this spectrum.", "The onsets share the error of HSE06's gap. In our one test on a magnet of a 4d or 5d metal HSE06's gap was about 2 eV wider than the measured one, and in 44 magnetic insulators of 3d metals it missed by 0.7 eV on average.", "Coordinates of k are in the reciprocal axes of the conventional cell.", "The remaining notes are on the crystal's structure and ground state.", "The gap in r²SCAN+U may be too narrow, but a U on Mo or W can also open a gap in a crystal that is really a metal.", "The magnetic orders were compared without spin–orbit coupling, which is strong on W, and can change which is lowest.", "r²SCAN+U can choose the wrong magnetic order, or give one to a crystal that really has none."], "caution": "Some of these results are doubtful; see the notes after them.", "structure": {"cell": {"a": 4.942, "c": 8.745}, "sites": [["Ta", "4e", 0, 0, 0.3221], ["W", "2a", 0, 0, 0], ["O", "4f", 0.3119, 0.3119, 0], ["O", "8j", 0.2835, 0.2835, 0.3264]], "relaxed_in": "r²SCAN+U (U = 3 eV on W)", "starting_structure": "a guess, made by putting other elements into a known structure and scaling its cell"}, "values": {"refractive_index_at_long_wavelengths": 2.82, "electronic_permittivity": 8.2, "refractive_index_at_589_nm": 3.81, "refractive_index_at_589_nm_by_polarisation": {"across c": 3.06, "along c": 5.3}, "birefringence_at_long_wavelengths": 1.052, "birefringence_at_589_nm": 2.241, "abbe_number": null, "onset_of_direct_absorption_at_1_per_μm_eV": 1.55, "onset_above_band_gap_eV": 0.55, "onset_of_direct_absorption_at_10_per_μm_eV": 1.95, "direct_absorption_at_589_nm_per_μm": 28, "efficiency_of_an_ideal_solar_cell_0.5_μm_thick_by_direct_absorption_percent": 17.7}, "ground_state": {"method": "r²SCAN+U", "program": "dft", "energy_above_hull_meV_per_atom": 150, "magnetic_order": "antiferromagnetic"}, "notes_on_the_results": {"notes": ["Every transition is moved up by 0.28 eV, which makes the least direct gap 1.25 eV, as in HSE06. The band gap in HSE06 is 0.99 eV, and without phonons nothing is absorbed between the two.", "The transition across r²SCAN+U's least direct gap, at a point near k = (0.23, 0.23, 0), is forbidden or nearly so: its Kane energy 2|p|²/m is under 0.01 eV. No transition at that point up to 3.0 eV higher has a mean Kane energy of 1 eV.", "Some polarisation reaches 1 per μm at 1.51 eV, and at 1.93 eV all of them do, a spread of 0.41 eV. By axis, it is first reached at 1.93 eV across c and 1.51 eV along c.", "Up to 8 eV, the mean ε₂, smoothed by 0.1 eV, has peaks of 10 at 2.2 eV, 8.5 at 2.7 eV, 5.8 at 3.6 eV and 5.1 at 5.9 eV.", "Light of 589 nm lies above the direct gap, so the index there is the real part of a complex one, which we haven't tested and which can change fast with the wavelength. The mean index doesn't rise from 656 nm to 486, where it is 3.51 and 2.93, so it has no Abbe number.", "The mean indices, the absorption, its onsets and the efficiency are from n and k averaged over the three principal polarisations, whose permittivities are the eigenvalues of the complex tensor. The electronic permittivity is the mean of those eigenvalues in the static limit, and so needn't be the mean index squared. At 589 nm the three polarisations have indices of 3.06, 3.06 and 5.30, and coefficients 4πk/λ of 8.8, 8.8 and 66 per μm. Where the polarisations differ much, a real film or powder can be far from their mean, depending on its grains' size and orientation.", "Sunlight (AM1.5G) offers 48.6 mA/cm² above the band gap of 0.99 eV, of which a film 500 nm thick on a mirror, with no reflection at its front, absorbs 27.8 by direct transitions. With only the radiative loss of a perfect absorber with that gap, a film's efficiency would be 17.7%.", "HSE06 can hold up moments and open a false gap in a compound of a 4d or 5d metal that is really a metal, as many ruthenates and molybdates are.", "The remaining notes are on the crystal's structure and ground state.", "The lowest calculated mixture of competing phases rests on the fitted energy of W, with which that metal's compounds are usually off by 0.1 eV for each of its atoms, and seldom by over 0.3. Alloys and other metal-rich compounds of W are left out in r²SCAN+U, and one of them might lower the mixture."]}, "run_times": {"this_property": ["HSE06 single point with band energies, 2 runs (18 atoms, 75 k-points, spin-polarised): 54 s (bands at 1 k-point) and 66 s (bands at 10 k-points) on 16 vCPUs (AMD EPYC).", "PBEsol+U single point (18 atoms, 18 k-points, spin-polarised): 8 s on 4 vCPUs (AMD EPYC).", "HSE06 single point (18 atoms, 75 k-points, spin-polarised): 52 s on 16 vCPUs (AMD EPYC).", "r²SCAN+U single point with independent-particle optics (18 atoms, 192 k-points, 48-point k-mesh for the optics, 155 bands, k·p interpolation between the k-points, spin-polarised): 45 s on 16 vCPUs (AMD EPYC).", "r²SCAN+U single point with independent-particle optics (18 atoms, 192 k-points, 1 k-point for the optics, 53 empty bands, spin-polarised): 32 s on 16 vCPUs (AMD EPYC).", "Together these used 67 vCPU-minutes."]}}